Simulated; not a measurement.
{"series": "The size of Ag on a site of Ta in metals", "what_changes": "the host", "about": "These values are gathered from the members' own records, and the series may have further members that aren't given here. A pair of members is compared in the methods that have both. The methods disagree on it if two put it in opposite orders, each by more than any stated margin, and it's otherwise too close to tell if one is within that margin. Signs are counted likewise. A percentage is null where the mean size is within the margin. Agreement between methods doesn't show that they're right.", "quantities": [{"quantity": "the relaxation volume, in Å³", "methods_and_checks": ["Plane-wave PAW DFT, from supercells' stresses, with each method on its own lattice. On about 4×4×4 k-points the main method (PBEsol, or RPBE in Fe, Co and Ni) missed 63 measured volumes of solutes and vacancies in elemental metals by just over 25% of their mean size on average, with every clear sign right, which narrowly fails a mark that was set beforehand. It was worst in iron and for both vacancies that were checked, whose contractions came out about twice the measured ones. No compound was checked. The series' departures from straight lines depend on the k-mesh, and are unsure."], "members": [{"member": "WC-type TaN", "PBEsol": 2.2, "r²SCAN": 2.5, "RPBE": 3.0}, {"member": "rock-salt TaC", "PBEsol": 3.2, "r²SCAN": 3.7, "RPBE": 3.9}], "agreement": {"margin": 0.7, "all methods": {"on_each_member's_sign": {"agree": 2, "disagree": 0}, "on_each_pair's_order": {"agree": 1, "disagree": 0}}, "r²SCAN against PBEsol": {"on_each_member's_sign": {"agree": 2, "disagree": 0}, "on_each_pair's_order": {"agree": 1, "disagree": 0}, "mean_difference": 0.4, "mean_absolute_difference_as_percent_of_the_mean_size": 14.8, "mean_absolute_difference_in_changes_between_members_as_percent_of_their_mean_size": 20.0}, "RPBE against PBEsol": {"on_each_member's_sign": {"agree": 2, "disagree": 0}, "on_each_pair's_order": {"agree": 1, "disagree": 0}, "mean_difference": 0.75, "mean_absolute_difference_as_percent_of_the_mean_size": 27.8, "mean_absolute_difference_in_changes_between_members_as_percent_of_their_mean_size": 10.0}}}]}